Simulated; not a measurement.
{"formula": "BeCr2Se4", "space_group": "Fd-3m", "property": "orbital make-up of the electronic states", "method": {"name": "r²SCAN, with Löwdin's projections of the states", "program": "our DFT code", "known_error": "In our tests on 61 crystals, our DFT code and VASP agreed within 0.05 eV on a centre and 1 point on a share nine times in ten, but another choice of orbitals often changes a share by 10 to 60% of itself, and typically moves a centre by 0.1 eV, or by 0.3 for an early metal's d and 0.7 for a metal's p."}, "notes": ["Our DFT code projects the states on free atoms' orbitals, made orthogonal by Löwdin's method, and our own script averages over energy, so counts and shares are approximate.", "A shell's centre is the mean energy of the middle 80% of its filled states, over all its element's atoms, and its marks are the means around their 10% and 90% points. Its count includes its share of the bonds, so a formally empty shell has one too.", "Energies are from the valence-band top, and states are counted down to −17 eV. A shell may have gaps between its marks, so its centre is a mean and needn't be a level. Weight in a distant band can pull a mark far out, and the centre too.", "The shares of the highest filled and the lowest empty state are means over any states that are degenerate with them. Those within 0.3 eV can differ, since a flatter band nearby can outweigh that state.", "The rest of the states lies in shells that aren't named, such as most elements' outer s, or in no orbital, as between the atoms. Most metals' empty p shells aren't projected on, so their neighbours' counts and shares take in part of that weight.", "These states are calculated without spin–orbit coupling, which would split Se 4p.", "The remaining notes are on the crystal's structure and ground state.", "r²SCAN can choose the wrong magnetic order, or give one to a crystal that really has none."], "caution": "The crystal's structure or ground state is in some doubt; see the notes after the results.", "values": {"filled_shells": {"Cr 3d": {"electrons_per_atom": 4.7, "centre_eV": -2.29, "lower_mark_eV": -4.8, "upper_mark_eV": -1.1}, "Se 4p": {"electrons_per_atom": 4.6, "centre_eV": -3.09, "lower_mark_eV": -5.2, "upper_mark_eV": -1.0}}, "shares_within_0.3_eV_of_the_valence_band_top_percent": {"Se 4p": 87, "Cr 3d": 11, "the rest": 2}, "shares_within_0.3_eV_of_the_conduction_band_bottom_percent": {"Cr 3d": 59, "Se 4p": 22, "the rest": 19}, "shares_of_the_highest_filled_state_percent": {"Se 4p": 98, "the rest": 2}, "shares_of_the_lowest_empty_state_percent": {"Cr 3d": 58, "Se 4p": 24, "the rest": 18}}, "structure": {"origin_choice": 2, "cell": {"a": 10.235}, "sites": [["Be", "8a", 0.125, 0.125, 0.125], ["Cr", "16d", 0.5, 0.5, 0.5], ["Se", "32e", 0.2532, 0.2532, 0.2532]], "relaxed_in": "r²SCAN", "starting_structure": "a calculated one, made by putting other elements into a structure from the Materials Project or the Crystallography Open Database and relaxing it with the learned potential PET-OMat"}, "ground_state": {"method": "r²SCAN", "program": "our DFT code", "energy_above_hull_meV_per_atom": 4, "magnetic_order": "antiferromagnetic"}, "notes_on_the_results": {"notes": ["The remaining notes are on the crystal's structure and ground state.", "In its magnetic order, a distortion shifts atoms by up to 0.02 Å, which is averaged out in the structure that is given.", "Without a U, the gap in r²SCAN of a compound with moments on an open d shell can be several times too narrow."]}, "run_times": {"this_property": ["Our DFT code, r²SCAN single point with density of states (28 atoms, 48 k-points, 384-point k-mesh for the density of states, spin-polarised): 5.2 min on 16 vCPUs (Intel Xeon)."]}}